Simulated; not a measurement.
{"formula": "La6As2Te3S", "space_group": "C2/m", "property": "optical response and colour of a metal", "method": {"name": "r²SCAN+rVV10", "program": "dft", "known_error": "In our tests on 21 metals, its reflectance near 633 nm missed the measured one by 4 percentage points in the median, but by 19 to 28 in copper, TiN and AuAl₂, and in an earlier test by 38 in VN."}, "notes": ["The spectrum is that of independent particles, without local fields or spin–orbit coupling. The free electrons' damping isn't calculated, but taken as 0.1 eV. The transitions between bands are smeared by 0.1 eV, and their lifetimes, which would smooth peaks and dips, are left out.", "A reflectance is a flat surface's at normal incidence, and the colour is that of its mirror reflection in daylight. They and ε are means over polarisations. The film is free-standing and has that mean ε, and the sunlight is AM1.5G. The sphere is far smaller than the wavelength, and a value for a range is a mean over photon energy. The dip is the lowest clear local minimum from 390 to 750 nm, and its place is only rough.", "r²SCAN+rVV10 misplaces the f levels of La, so the transitions from or to them are unreliable.", "The lowest plasmon is taken as the first energy at which ε₁ rises through zero with an ε₂ under 2, or under 5 if that zero is sharp. The strongest peak of energy loss can lie far higher."], "values": {"unscreened_plasma_energy_of_free_electrons_eV": 2.58, "least_unscreened_plasma_energy_over_polarisations_eV": 2.13, "polarisation_of_plasmon_and_onset": "in the direction in which the crystal conducts best", "lowest_plasmon_eV": 1.59, "interband_onset_eV": null, "width_of_clear_window_above_plasmon_eV": 0.0, "reflectance_percent": {"450 nm": 26, "550 nm": 23, "633 nm": 15, "650 nm": 13}, "permittivity_at_633_nm": {"ε1": 4.3, "ε2": 2.0}, "dip_in_reflectance": {"wavelength_nm": 700, "reflectance_percent": 10}, "interband_ε2": {"0.5 eV": 37, "0.75 eV": 19, "1 eV": 12, "1.25 eV": 4.6, "1.5 eV": 2.4, "2 eV": 2.0, "3 eV": 5.4, "5 eV": 8.3}, "colour_CIELAB": {"L*": 54, "a*": -7, "b*": -7, "C*": 10}, "sunlight_absorbed_by_an_opaque_piece_percent": 60, "daylight_through_a_10_nm_film_percent": 67, "width_of_hyperbolic_range_eV": 0.0, "absorption_of_a_small_sphere_in_water_um2_per_um3": {"400 to 700 nm": 9.5, "700 to 1350 nm": 21}, "mean_interband_ε2_from_800_to_2500_nm": 13}, "structure": {"cell": {"a": 19.459, "b": 4.392, "c": 8.95, "beta": 105.01}, "sites": [["La", "4i", 0.1573, 0, 0.5957], ["La", "4i", 0.1723, 0, 0.068], ["La", "4i", 0.4947, 0, 0.2724], ["As", "4i", 0.3339, 0, 0.1678], ["Te", "2a", 0, 0, 0], ["Te", "4i", 0.3319, 0, 0.6659], ["S", "2c", 0, 0, 0.5]], "relaxed_in": "r²SCAN+rVV10", "starting_structure": "a calculated one from the Alexandria database"}, "ground_state": {"method": "r²SCAN+rVV10", "program": "dft", "energy_above_hull_meV_per_atom": 6, "magnetic_order": "none"}, "notes_on_the_results": {"notes": ["The free electrons' plasma energy is 2.58 eV (2.9 along b, 2.7 at 52° from a and 2.1 at 37° from c). The plasmon is given for light polarised in the direction in which the crystal conducts best. With the transitions between bands, the lowest plasmon lies at 1.59 eV, where that polarisation's ε₁ rises through zero and ε₂, with the free electrons' part, is 1.6.", "Up to 8 eV, the mean ε₂ of the transitions between bands has a local peak of 8.6 at 4.1 eV. For light polarised in the direction in which the crystal conducts best, the ε₂ of the transitions between bands is already over 1 at 0.3 eV, the lowest energy that is looked at, so no onset is given. It is over 1 at the plasmon, so no clear window, in which it would stay under 1, opens there.", "At 633 nm, depending on the polarisation, the reflectance runs from 14 to 16%, a contrast of 3 points by the unrounded values.", "Between 0.5 and 5 eV, a small sphere of it in water absorbs with its most prominent peak at 1.42 eV, where its cross-section for each volume is 56 μm² per μm³ and ε is −2.9 + 1.9i for the polarisation that absorbs most. The sphere's plasmon needs ε₁ near −3.5 and a small ε₂.", "From 0.56 eV to 0.87 eV, ε₁ is negative for one polarisation and positive for another, and that is the widest of several such stretches. But to count as hyperbolic it has to be larger in size than ε₂ in both, and no such range is 0.05 eV wide. Within that stretch it comes nearest at 0.68 eV, where ε is −37 + 20i along b and 14 + 18i at 36° from c."]}, "run_times": {"this_property": ["r²SCAN+rVV10 single point with independent-particle optics (12 atoms, 200 k-points, 100-point k-mesh for the optics, 248 bands, k·p interpolation between the k-points): 95 s on 16 vCPUs (AMD EPYC)."]}}